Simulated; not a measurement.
{"series": "on bare amorphous InGaZnO₄: a precursor of Zr dissociates at its bond to NMe₂", "what_changes": "the rest of the precursor", "about": "These values are gathered from the members' own records, and the series may have further members that aren't given here. A pair of members is compared in the methods that have both. The methods disagree on it if two put it in opposite orders, each by more than any stated margin, and it's otherwise too close to tell if one is within that margin. Signs are counted likewise. A percentage is null where the mean size is within the margin. Agreement between methods doesn't show that they're right.", "quantities": [{"quantity": "the adsorption energy, in eV", "methods_and_checks": ["Plane-wave PAW DFT on slabs in VASP 6.6.1, with no zero-point terms. A learned potential proposed the structures, r²SCAN+rVV10 converged them, and any other method is a single point on those. This sort of step missed our check against measurements. Against 2 measured activation energies of water's and methanol's sticking on Si(001), with zero-point terms added, r²SCAN+rVV10 was off by 0.45 eV on average (123% of their mean size), and too low in each. On the same structures the error was 0.27 eV (74%) in HSE06-D3(BJ), 0.33 eV (92%) in rev-vdW-DF2, 0.15 eV (40%) in RPBE. An apparent activation energy of sticking is only a rough measure of the saddle's energy from the gas. No precursor was checked. These checks, and any counts of repeated searches, are from calculations in our DFT code, another code. On our DFT code's structures for 81 cases, VASP's barriers and energies differed from that code's by a mean 0.016 eV in r²SCAN+rVV10 (1.4% of their mean size), by 0.009 eV or less in HSE06-D3(BJ) and RPBE (under 1%), and by 0.031 eV in rev-vdW-DF2 (3%). In the 38 quickest of 64 cases that were repeated whole, r²SCAN+rVV10's values differed by a median 0.013 eV (1%). But three of those searches ended with another path or site, and had values up to fourfold, or 1.5 eV, apart. RPBE has no dispersion term, so can put a state that dispersion binds, as it does a large adsorbed molecule, far too high. The methods' agreement is therefore also counted without it."], "members": [{"member": "Zr(NMe₂)₄", "note": "Its own record lists a doubt. It lies at whichever site of one amorphous patch its own search chose, so a difference from another member can be that of their sites.", "r²SCAN+rVV10": -4.49, "HSE06-D3(BJ)": -4.32, "rev-vdW-DF2": -3.71, "RPBE": -0.48}, {"member": "ZrCp(NMe₂)₃", "note": "It lies at whichever site of one amorphous patch its own search chose, so a difference from another member can be that of their sites.", "r²SCAN+rVV10": -3.76, "HSE06-D3(BJ)": -3.64, "rev-vdW-DF2": -3.14, "RPBE": -0.33}], "agreement": {"margin": 0.03, "all methods but RPBE": {"on_each_member's_sign": {"agree": 2, "disagree": 0}, "on_each_pair's_order": {"agree": 1, "disagree": 0}}, "all methods": {"on_each_member's_sign": {"agree": 2, "disagree": 0}, "on_each_pair's_order": {"agree": 1, "disagree": 0}}, "HSE06-D3(BJ) against r²SCAN+rVV10": {"on_each_member's_sign": {"agree": 2, "disagree": 0}, "on_each_pair's_order": {"agree": 1, "disagree": 0}, "mean_difference": 0.145, "mean_absolute_difference_as_percent_of_the_mean_size": 3.5, "mean_absolute_difference_in_changes_between_members_as_percent_of_their_mean_size": 6.8}, "rev-vdW-DF2 against r²SCAN+rVV10": {"on_each_member's_sign": {"agree": 2, "disagree": 0}, "on_each_pair's_order": {"agree": 1, "disagree": 0}, "mean_difference": 0.7, "mean_absolute_difference_as_percent_of_the_mean_size": 17.0, "mean_absolute_difference_in_changes_between_members_as_percent_of_their_mean_size": 21.9}, "RPBE against r²SCAN+rVV10": {"on_each_member's_sign": {"agree": 2, "disagree": 0}, "on_each_pair's_order": {"agree": 1, "disagree": 0}, "mean_difference": 3.72, "mean_absolute_difference_as_percent_of_the_mean_size": 90.2, "mean_absolute_difference_in_changes_between_members_as_percent_of_their_mean_size": 79.5}}}, {"quantity": "the reaction energy, in eV", "methods_and_checks": ["Plane-wave PAW DFT on slabs in VASP 6.6.1, with no zero-point terms. A learned potential proposed the structures, r²SCAN+rVV10 converged them, and any other method is a single point on those. This sort of step missed our check against measurements. Against 2 measured activation energies of water's and methanol's sticking on Si(001), with zero-point terms added, r²SCAN+rVV10 was off by 0.45 eV on average (123% of their mean size), and too low in each. On the same structures the error was 0.27 eV (74%) in HSE06-D3(BJ), 0.33 eV (92%) in rev-vdW-DF2, 0.15 eV (40%) in RPBE. An apparent activation energy of sticking is only a rough measure of the saddle's energy from the gas. No precursor was checked. These checks, and any counts of repeated searches, are from calculations in our DFT code, another code. On our DFT code's structures for 81 cases, VASP's barriers and energies differed from that code's by a mean 0.016 eV in r²SCAN+rVV10 (1.4% of their mean size), by 0.009 eV or less in HSE06-D3(BJ) and RPBE (under 1%), and by 0.031 eV in rev-vdW-DF2 (3%). In the 38 quickest of 64 cases that were repeated whole, r²SCAN+rVV10's values differed by a median 0.013 eV (1%). But three of those searches ended with another path or site, and had values up to fourfold, or 1.5 eV, apart. RPBE has no dispersion term, so can put a state that dispersion binds, as it does a large adsorbed molecule, far too high. The methods' agreement is therefore also counted without it."], "members": [{"member": "Zr(NMe₂)₄", "note": "Its own record lists a doubt. It lies at whichever site of one amorphous patch its own search chose, so a difference from another member can be that of their sites.", "r²SCAN+rVV10": -4.55, "HSE06-D3(BJ)": -4.65, "rev-vdW-DF2": -3.97, "RPBE": -1.35}, {"member": "ZrCp(NMe₂)₃", "note": "It lies at whichever site of one amorphous patch its own search chose, so a difference from another member can be that of their sites.", "r²SCAN+rVV10": -4.08, "HSE06-D3(BJ)": -4.2, "rev-vdW-DF2": -3.4, "RPBE": -0.75}], "agreement": {"margin": 0.03, "all methods but RPBE": {"on_each_member's_sign": {"agree": 2, "disagree": 0}, "on_each_pair's_order": {"agree": 1, "disagree": 0}}, "all methods": {"on_each_member's_sign": {"agree": 2, "disagree": 0}, "on_each_pair's_order": {"agree": 1, "disagree": 0}}, "HSE06-D3(BJ) against r²SCAN+rVV10": {"on_each_member's_sign": {"agree": 2, "disagree": 0}, "on_each_pair's_order": {"agree": 1, "disagree": 0}, "mean_difference": -0.11, "mean_absolute_difference_as_percent_of_the_mean_size": 2.5, "mean_absolute_difference_in_changes_between_members_as_percent_of_their_mean_size": 4.3}, "rev-vdW-DF2 against r²SCAN+rVV10": {"on_each_member's_sign": {"agree": 2, "disagree": 0}, "on_each_pair's_order": {"agree": 1, "disagree": 0}, "mean_difference": 0.63, "mean_absolute_difference_as_percent_of_the_mean_size": 14.6, "mean_absolute_difference_in_changes_between_members_as_percent_of_their_mean_size": 21.3}, "RPBE against r²SCAN+rVV10": {"on_each_member's_sign": {"agree": 2, "disagree": 0}, "on_each_pair's_order": {"agree": 1, "disagree": 0}, "mean_difference": 3.26, "mean_absolute_difference_as_percent_of_the_mean_size": 75.7, "mean_absolute_difference_in_changes_between_members_as_percent_of_their_mean_size": 27.7}}}]}